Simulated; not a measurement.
{"formula": "NiF3", "space_group": "R-3", "property": "lattice thermal conductivity", "of": {"temperature_K": 600}, "method": {"name": "the phonons' Boltzmann equation with three-phonon, four-phonon and isotope scattering but none by spins, and wave-like tunnelling between branches, on forces from r²SCAN+U", "program": "The DFT code, phono3py 4.13 and FourPhonon 1.3, with our own scripts for the force constants", "known_error": "In our test of r²SCAN near 300 K on 7 crystals with such strongly damped phonons, it was typically a factor of 1.4 from the measured value, and mostly too low. None of those was a metal or a magnet, or held hydrogen."}, "notes": ["The conductivity is a mean over directions, for the perfect lattice as it is at 0 K, whether or not that survives to this temperature.", "The force constants were fitted to the forces in 164 randomly displaced supercells, with Born charges found by perturbation theory with PBEsol+U, on the crystal as relaxed in that, with a U of 6.2 eV on Ni.", "The forces are those of the ferromagnetic state that was calculated, at 0 K. Heat that the spins carry is left out, and so is their scattering of phonons. That scattering would lower the lattice's part, above all where the spins are disordered. In our test at 300 K, MnF₂, MnO and MnTe, and NiO and Fe₂O₃ with a U, came out at 0.7 to 1.4 times their measured conductivities, but Cr₂O₃ at 3.4 times.", "The strongest bonds set the cubic forces' share, which says little of a loosely held atom.", "The carriers' medians are weighted by the heat that each mode carries, and that of the free path needn't be the product of the other two. These medians follow whichever modes still carry the heat, so more scattering can raise them.", "Branches are counted from the lowest at each wavevector.", "The phonons' mesh has 1,089 wavevectors, and a listed mode's share of the heat is that of all its equivalent wavevectors together. The modes nearest Γ also stand for the longer waves that the mesh misses, so their shares, and those of the lowest frequencies, depend on the mesh.", "Tunnelling between branches is in the conductivity, and is left out of the shares of the heat and of the medians.", "The grains' walls are taken to scatter every phonon. The values by axis within one grain have the bulk crystal's tunnelling.", "An element's sites are numbered in the order in which the structure lists them.", "The heat capacity and the diffusivity too are the vibrations' alone.", "Wavevectors q are in the reciprocal axes of the conventional cell.", "The remaining notes are on the crystal's structure and ground state.", "In our tests on five chlorides and bromides, the gap in r²SCAN with a U was up to 1.5 eV too narrow. We have tested no fluoride, whose gap may be several eV too narrow.", "r²SCAN+U can choose the wrong magnetic order, or give one to a crystal that really has none."], "caution": "Some of these results are doubtful; see the notes after them.", "structure": {"cell": {"a": 4.781, "c": 12.999}, "sites": [["Ni", "3a", 0, 0, 0], ["Ni", "3b", 0, 0, 0.5], ["F", "18f", 0.0211, 0.3692, 0.2462]], "relaxed_in": "r²SCAN+U (U = 2.4 eV on Ni)", "starting_structure": "a calculated one from the Materials Project"}, "values": {"conductivity_W_per_m_K": 5.5, "conductivity_by_axis_W_per_m_K": {"a": 4.9, "b": 4.9, "c": 6.8}, "isotopically_pure_conductivity_W_per_m_K": 5.5, "conductivity_in_100_nm_grains_W_per_m_K": 4.5, "conductivity_by_axis_within_one_100_nm_grain_W_per_m_K": {"a": 4.0, "b": 4.0, "c": 5.4}, "frequency_below_which_heat_is_carried_in_100_nm_grains_cm-1": {"50%": 83, "90%": 157}, "percent_of_heat_by_the_lowest_three_branches_in_100_nm_grains": 88, "lattice_thermal_diffusivity_mm2_per_s": 1.5, "isochoric_heat_capacity_MJ_per_m3_K": 3.62, "heat_carriers": {"median_free_path_nm": 17, "median_speed_km_per_s": 3.6, "median_lifetime_ps": 4.5, "percent_of_heat_capacity_that_carries_half_the_heat": 1.4}, "frequency_below_which_heat_is_carried_cm-1": {"50%": 74, "90%": 136}, "percent_of_heat_by_frequency_cm-1": {"0 to 25": 5, "25 to 50": 23, "50 to 75": 22, "75 to 100": 23, "100 to 125": 15, "125 to 150": 4, "150 to 175": 2, "175 to 200": 1, "200 to 225": 1, "over 225": 5}, "percent_of_heat_by_branch": {"1": 41, "2": 33, "3": 17, "4": 1, "5": 1, "6": 1, "7 to 24": 6}, "modes_that_carry_the_most_heat": [{"branch": 1, "at": "q = (1/11, 0, 0)", "equivalent_wavevectors": 6, "frequency_cm-1": 22, "speed_km_per_s": 4.3, "lifetime_ps": 29, "percent_of_heat": 4.6}, {"branch": 2, "at": "q = (1/11, 0, 0)", "equivalent_wavevectors": 6, "frequency_cm-1": 26, "speed_km_per_s": 5.2, "lifetime_ps": 18, "percent_of_heat": 4.0}, {"branch": 3, "at": "q = (1/11, 0, 0)", "equivalent_wavevectors": 6, "frequency_cm-1": 37, "speed_km_per_s": 5.9, "lifetime_ps": 8.1, "percent_of_heat": 2.4}, {"branch": 2, "at": "q = (0, 1/11, 1/3)", "equivalent_wavevectors": 6, "frequency_cm-1": 34, "speed_km_per_s": 4.1, "lifetime_ps": 16, "percent_of_heat": 2.2}, {"branch": 1, "at": "q = (1/11, 0, 1/3)", "equivalent_wavevectors": 6, "frequency_cm-1": 29, "speed_km_per_s": 2.6, "lifetime_ps": 34, "percent_of_heat": 2.0}, {"branch": 1, "at": "q = (0, 1/11, 1/3)", "equivalent_wavevectors": 6, "frequency_cm-1": 30, "speed_km_per_s": 3.0, "lifetime_ps": 23, "percent_of_heat": 1.8}, {"branch": 3, "at": "q = (0, 0, 1/3)", "equivalent_wavevectors": 2, "frequency_cm-1": 47, "speed_km_per_s": 5.5, "lifetime_ps": 14, "percent_of_heat": 1.6}, {"branch": 3, "at": "q = (1/11, 0, 1/3)", "equivalent_wavevectors": 6, "frequency_cm-1": 61, "speed_km_per_s": 5.4, "lifetime_ps": 5.3, "percent_of_heat": 1.3}], "heat_capacity_weighted_anharmonic_linewidth_percent_of_frequency": 4.5, "cubic_forces_at_classical_thermal_displacements_percent_of_harmonic": 24, "four_phonon_percent_of_heat_carrying_phonons_scattering": 12, "tunnelling_percent_of_conductivity": 8}, "ground_state": {"method": "r²SCAN+U", "program": "dft", "energy_above_hull_meV_per_atom": 0, "magnetic_order": "ferromagnetic"}, "notes_on_the_results": {"notes": ["The conductivity would be 13% higher without four-phonon scattering, and unchanged in the relaxation-time approximation.", "Our own correction for the longest sound waves, which phono3py's mesh samples poorly, gives 9% of the conductivity.", "Tunnelling isn't calculated again for the mean values without four-phonon scattering, with one isotope of each element and in grains, but is held at 0.46 W/(m K).", "By the fitted force constants, the lowest optical mode at Γ is 166 cm⁻¹, with 100% of its kinetic energy on F; and the lowest mode of the waves that double the cell, at q = (0, 1/2, 1), is 99 cm⁻¹, with 58% of its kinetic energy on Ni (31% on Ni1 and 27% on Ni2) and 42% on F.", "At 600 K its phonons are strongly damped. Heat then also shifts their frequencies, which is left out, and can change the value by a third or more.", "A separate calculation of its harmonic spectrum, by frozen waves, found no imaginary mode at its own wavevectors."]}, "run_times": {"this_property": ["Drawing of randomly displaced supercells: 2 s on 4 vCPUs (AMD EPYC).", "r²SCAN+U single point, 174 runs (spin-polarised): from 12 s (24 atoms, 24 k-points) to 73 s (40 atoms, 50 k-points) on 16 vCPUs, summing to 59 min.", "PBEsol+U single point, 2 runs (8 atoms, spin-polarised): 9 s (100 k-points) and 16 s (448 k-points) on 4 vCPUs (AMD EPYC).", "PBEsol+U relaxation (8 atoms, 100 k-points, spin-polarised, 8 steps): 13 s on 4 vCPUs (AMD EPYC).", "PBEsol+U single point with band energies, 2 runs (8 atoms, 448 k-points, spin-polarised): 18 s (bands at 52 k-points) and 27 s (bands at 146 k-points) on 4 vCPUs (AMD EPYC).", "PBEsol+U DFPT permittivity and Born charges with their ground state (8 atoms, 320 k-points, 384-point k-mesh for the field's response in a reduced basis, 960-point k-mesh for the sum of the electric susceptibility, spin-polarised): 2.4 min on 16 vCPUs (AMD EPYC).", "phono3py and FourPhonon, phonon Boltzmann transport with three-phonon scattering and randomly sampled four-phonon processes, after a fit of force constants to given forces (8 atoms, 1,089 three-phonon q-points): 2.5 min on 16 vCPUs (Intel Xeon).", "Together these used 17 vCPU-hours."]}}